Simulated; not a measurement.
{"formula": "Sr2ScSbO6", "space_group": "P2_1/c", "property": "lattice thermal conductivity", "of": {"temperature_K": 600}, "method": {"name": "the phonons' Boltzmann equation with three-phonon, four-phonon and isotope scattering, and wave-like tunnelling between branches, on forces from r²SCAN", "program": "The DFT code, phono3py 4.13 and FourPhonon 1.3, with our own scripts for the force constants", "known_error": "In our test of r²SCAN near 300 K on 7 crystals with such strongly damped phonons, it was typically a factor of 1.4 from the measured value, and mostly too low."}, "notes": ["The crystal is taken as perfectly ordered, and any mixing of its elements on one kind of site, as in a solid solution, would usually lower the conductivity, and greatly if their masses differ widely.", "The conductivity is a mean over directions, for the perfect lattice as it is at 0 K, whether or not that survives to this temperature.", "The force constants were fitted to the forces in 70 randomly displaced supercells, with Born charges found by perturbation theory with r²SCAN.", "The strongest bonds set the cubic forces' share, which says little of a loosely held atom.", "The carriers' medians are weighted by the heat that each mode carries, and that of the free path needn't be the product of the other two. These medians follow whichever modes still carry the heat, so more scattering can raise them.", "Branches are counted from the lowest at each wavevector.", "The phonons' mesh has 405 wavevectors, and a listed mode's share of the heat is that of all its equivalent wavevectors together. The modes nearest Γ also stand for the longer waves that the mesh misses, so their shares, and those of the lowest frequencies, depend on the mesh. The four-phonon rates are sampled at random, so the lifetime and share of a mode that is scattered mostly that way can be far off.", "Tunnelling between branches is in the conductivity, and is left out of the shares of the heat and of the medians.", "The grains' walls are taken to scatter every phonon. The values by axis within one grain have the bulk crystal's tunnelling.", "An element's sites are numbered in the order in which the structure lists them.", "Wavevectors q are in the reciprocal axes of the conventional cell.", "The values leave out spin–orbit coupling.", "The remaining notes are on the crystal's structure and ground state.", "The gap in r²SCAN is typically 20 to 30% too narrow, by our tests."], "caution": "Some of these results are doubtful; see the notes after them.", "structure": {"cell": {"a": 5.7, "b": 5.689, "c": 9.848, "beta": 125.3}, "sites": [["Sr", "4e", 0.254, 0.0167, 0.7503], ["Sc", "2a", 0, 0, 0], ["Sb", "2d", 0.5, 0, 0.5], ["O", "4e", 0.2001, 0.0074, 0.2568], ["O", "4e", 0.2641, 0.7212, 0.0296], ["O", "4e", 0.3098, 0.2333, 0.0297]], "relaxed_in": "r²SCAN", "starting_structure": "a calculated one from the Materials Project"}, "values": {"conductivity_W_per_m_K": 2.0, "conductivity_by_axis_W_per_m_K": {"a": 2.0, "b": 2.1, "c": 1.9}, "isotopically_pure_conductivity_W_per_m_K": 2.0, "conductivity_in_100_nm_grains_W_per_m_K": 1.8, "conductivity_by_axis_within_one_100_nm_grain_W_per_m_K": {"a": 1.8, "b": 1.9, "c": 1.7}, "frequency_below_which_heat_is_carried_in_100_nm_grains_cm-1": {"50%": 81, "90%": 378}, "percent_of_heat_by_the_lowest_three_branches_in_100_nm_grains": 55, "lattice_thermal_diffusivity_mm2_per_s": 0.68, "isochoric_heat_capacity_MJ_per_m3_K": 2.98, "heat_carriers": {"median_free_path_nm": 6.8, "median_speed_km_per_s": 3.0, "median_lifetime_ps": 2.1, "percent_of_heat_capacity_that_carries_half_the_heat": 0.77}, "frequency_below_which_heat_is_carried_cm-1": {"50%": 70, "90%": 360}, "percent_of_heat_by_frequency_cm-1": {"0 to 50": 28, "50 to 100": 36, "100 to 150": 5, "150 to 200": 9, "200 to 250": 2, "250 to 300": 4, "300 to 350": 5, "350 to 400": 5, "400 to 450": 2, "over 450": 4}, "percent_of_heat_by_branch": {"1": 19, "2": 27, "3": 15, "4": 2, "5": 1, "6": 1, "7 to 60": 35}, "modes_that_carry_the_most_heat": [{"branch": 3, "at": "q = (0, 1/9, 0)", "equivalent_wavevectors": 2, "frequency_cm-1": 45, "speed_km_per_s": 6.6, "lifetime_ps": 10, "percent_of_heat": 4.5}, {"branch": 2, "at": "q = (0, 0, 1/5)", "equivalent_wavevectors": 2, "frequency_cm-1": 33, "speed_km_per_s": 3.9, "lifetime_ps": 19, "percent_of_heat": 3.3}, {"branch": 2, "at": "q = (0, 1/9, 0)", "equivalent_wavevectors": 2, "frequency_cm-1": 27, "speed_km_per_s": 4.0, "lifetime_ps": 19, "percent_of_heat": 3.1}, {"branch": 3, "at": "q = (1/9, 0, −1/5)", "equivalent_wavevectors": 2, "frequency_cm-1": 53, "speed_km_per_s": 6.8, "lifetime_ps": 5.5, "percent_of_heat": 2.8}, {"branch": 2, "at": "q = (1/9, 1/9, −1/5)", "equivalent_wavevectors": 4, "frequency_cm-1": 40, "speed_km_per_s": 3.8, "lifetime_ps": 8.6, "percent_of_heat": 2.2}, {"branch": 3, "at": "q = (1/9, 0, 0)", "equivalent_wavevectors": 2, "frequency_cm-1": 55, "speed_km_per_s": 6.5, "lifetime_ps": 4.4, "percent_of_heat": 2.2}, {"branch": 1, "at": "q = (1/9, 1/9, 0)", "equivalent_wavevectors": 4, "frequency_cm-1": 39, "speed_km_per_s": 3.5, "lifetime_ps": 8.0, "percent_of_heat": 1.9}, {"branch": 2, "at": "q = (1/9, 1/9, 0)", "equivalent_wavevectors": 4, "frequency_cm-1": 41, "speed_km_per_s": 3.7, "lifetime_ps": 6.7, "percent_of_heat": 1.7}], "heat_capacity_weighted_anharmonic_linewidth_percent_of_frequency": 5.6, "cubic_forces_at_classical_thermal_displacements_percent_of_harmonic": 19, "four_phonon_percent_of_heat_carrying_phonons_scattering": 21, "tunnelling_percent_of_conductivity": 35}, "ground_state": {"method": "r²SCAN", "program": "dft", "energy_above_hull_meV_per_atom": 0, "magnetic_order": "none"}, "notes_on_the_results": {"notes": ["The conductivity would be 20% higher without four-phonon scattering, and 1% lower in the relaxation-time approximation.", "Our own correction for the longest sound waves, which phono3py's mesh samples poorly, gives 10% of the conductivity.", "Tunnelling isn't calculated again for the mean values without four-phonon scattering, with one isotope of each element and in grains, but is held at 0.70 W/(m K).", "By the fitted force constants, the lowest optical mode at Γ is 72 cm⁻¹, with 54% of its kinetic energy on Sr and 46% on O (23% on O2 and 22% on O3); and the lowest mode of the waves that double the cell, at q = (0, 0, 1/2), is 64 cm⁻¹, moving the atoms mostly along b, with 59% of its kinetic energy on Sr, 26% on O (13% on O2 and 13% on O3) and 11% on Sb.", "At 600 K its phonons are strongly damped. Heat then also shifts their frequencies, which is left out, and can change the value by a third or more.", "A separate calculation of its harmonic spectrum, by frozen waves, found no imaginary mode at its own wavevectors."]}, "run_times": {"this_property": ["Drawing of randomly displaced supercells: 3 s on 4 vCPUs (Intel Xeon).", "r²SCAN single point, 74 runs: from 10 s (60 atoms, 6 k-points) to 46 s (100 atoms, 2×2×2 k-mesh) on 16 vCPUs (AMD EPYC), summing to 22 min.", "r²SCAN DFPT permittivity and Born charges with their ground state (20 atoms, 36 k-points, further k-points of its own for the field's response): 17 s on 16 vCPUs (AMD EPYC).", "phono3py and FourPhonon, phonon Boltzmann transport with three-phonon scattering and randomly sampled four-phonon processes, after a fit of force constants to given forces (20 atoms, 405 three-phonon q-points): 5.8 min on 16 vCPUs (AMD EPYC).", "Together these used 7.4 vCPU-hours."]}}